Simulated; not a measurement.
{"title": "A matched pair for the selective deposition of Ru: RuO₄, with no inhibitor, on H-terminated SiGe and on SiO₂", "precursor": "RuO₄ [ruthenium tetroxide]", "series": ["Selective deposition: RuO₄ [ruthenium tetroxide], with no inhibitor, on two surfaces. The first is each member in turn, and the second is amorphous SiO₂ with 4.1 OH per nm²", "Selective deposition: each precursor, with no inhibitor, on two surfaces. The first is Si₀.₅Ge₀.₅(100)-(2×1), with one H on each dimer atom, and the second is amorphous SiO₂ with 4.1 OH per nm²"], "method": "Plane-wave PAW DFT, on periodic slabs. Learned potentials quenched any glass and proposed the poses and paths, and r²SCAN+rVV10 refined the lowest, so it gives the structures, bond lengths and charges. The other functionals' energies are single points on those structures, with hybrids only where the slab has a gap. A lower pose or path may exist, and only a few sorts of first reaction were searched.", "known_errors": "Such calculations failed our test of whether they predict a measured selectivity. A kinetic rule, which we fixed beforehand, turned their energies into a call of growth on one surface, on the other, or with no selectivity. It was right for 22 of 50 published cases (44%), where always saying “no selectivity” is right for 25. Of the 25 selective cases it got 6 and had 3 backwards, and it called 9 of the other 25 selective. Where all the functionals agreed it was right for 19 of 38. On 24 further cases it got 11, as does that same guess. This tests the slabs, the energies and that rule together, and says nothing of any one energy's accuracy. The simpler comparisons of rates that are given here weren't tested themselves, and neither they nor the methods' agreement should be read as a forecast of whether or where a film grows. Each surface is one small, ideal patch, which is taken to stay as it is. A rate is that of the most reactive site that was found, however scarce, so a face with few such sites can seem as reactive as one with many. Steps, grain boundaries, dirt, later reactions, the precursor's decomposition in the gas and the growth of nuclei are left out, so a ratio of first steps' rates isn't a film's selectivity. This method's transition states missed our check against measurements: r²SCAN+rVV10 put 18 of 19, mostly of small molecules on silicon and metals, lower against the gas than experiments do, and was off by 0.38 eV on average (76% of their mean size, or 3.7 decades in a rate at 250 °C), and rev-vdW-DF2 by 0.30 eV (59%). A second check judged r²SCAN+rVV10's mean errors by pass marks that we fixed beforehand. Its measurements are mostly of small molecules, and its desorptions mostly of weakly bound ones, near 200 K. The 55 free-energy barriers to desorption from metals were 22% off, mostly too high, which passes, but is no better than guessing one value for all (rev-vdW-DF2 was 30% off, mostly too low, and misses). Without Au and Ag r²SCAN+rVV10's error is 32%, which would miss. The 31 on bare oxides and graphite were 18% off, which passes (rev-vdW-DF2 was 29% off, and misses). The 20 prefactors of desorption were 1.5 decades off, mostly too high, which only just passes, but is no better than guessing one value for all. The 16 free-energy barriers to a first reaction on metals were 26% off, mostly too low, which misses (rev-vdW-DF2 was 26% off, mostly too low, and misses). The 14 free-energy barriers to a layer's decomposition on metals were 51% off, mostly too high, which misses, and is no better than guessing one value for all (rev-vdW-DF2 was 50% off, and misses). The worst was four times too high, in a perfect layer that left its fragments no free site, and 3 more layers gave no value. The 10 chances that a precursor reacts at a collision were 4.2 decades off, too high in 8, which misses, and is no better than guessing one value for all (rev-vdW-DF2 was 4.0 decades off, too high in 8, and misses). About half of those references are our estimates from the dose that saturates a face, whereas the calculation is for its best site. The 12 chances that H₂ or CH₄ reacts at a collision with a metal were 1.6 decades off, too high in 12, which passes (rev-vdW-DF2 was 1.0 decades off, too high in 10, and passes). The 43 full layers' densities were 27% off, which misses. On metals the outcome was right for 42 of 43 molecules that react on heating, and 18 of 27 that leave whole, which misses. Another 5 of its slowest cases hadn't ended. No rate was checked for a precursor of Mo, Ru or Hf, on a native oxide, or for any precursor on a layer. Our H-terminated SiGe(100) is taken to keep all its H, but a dimer's loss of H₂ costs only 1.7 eV on average in r²SCAN+rVV10. So a hot face has some bare dimers, whose reactions are left out, and can outweigh those that are given. The SiO₂ slab isn't in its lowest form. The values here count from the slab as it was prepared, unless they say otherwise.", "definitions": "Energies are electronic ones, in eV, with no zero-point term. A binding energy, a top and a reaction energy count from the surface and the molecule apart, and are negative where they lie lower. A reaction's top is its highest saddle, or what stands in for one, and its products may lie higher still. Its barrier is that top above the whole molecule's bound state, as it's given. No barrier was searched between that state and the gas or a path's start, so the desorption barrier is taken as the binding's size. A reaction's values are those of the site where its path was followed, and its product may lie lower at another. A table of the fastest reaction's rates takes each method's own fastest at each temperature. A star marks what is bound to the surface, and ·H a molecule or ligand that has taken up a hydrogen.", "rates": {"about": "Rates are by transition-state theory, from each named method's energies on r²SCAN+rVV10's structures, with a value for each temperature. The spread is the range of the methods' logarithms. rev-vdW-DF2 and optB88-vdW are close kin, so their agreement shows little. Gases are ideal, with their translation, rigid rotation, symmetry number and spin. Calculated vibrations are r²SCAN+rVV10's harmonic ones, of the whole molecule and of the surface's light atoms that it engages. A small imaginary one counts as real, and any under 50 cm⁻¹ is raised to that. Estimated vibrations come from a rule of ours, which turns a gas's rigid motions into soft vibrations and is fitted to calculated ones, so their prefactors are only typical ones. On 919 calculated states, most of them outside that fit, it misses the free energy's thermal part by 12% on average (about 13-fold in a rate at 280 °C), and by far more with bulky ligands, so it's shifted to match a like calculated state where there is one. Every site is taken to cover 0.2 nm², to match the calculated one, to ignore its neighbours and to trap each molecule that strikes it while it's empty. Desorption follows from that by detailed balance. “At once” marks a constant over kT/h, about 10¹³ s⁻¹, where this theory fails and no spread is given. A reaction's rate is how fast an unreacted site is converted for good, if that were its only reaction. A product can fall back until its by-product leaves, or until a further step uses it up, which is assumed to take a second. Only the time that a site spends unreacted is counted, so a rate can exceed that step's. The rate includes the wait for a molecule, so it can't exceed the collisions, and methods that all reach that limit may still differ on the barrier. Tunnelling, other conformers and a weakly bound molecule's free gliding are left out, so the spread isn't the whole error. These are single steps on an ideal face, and not rates of growth.", "celsius": [150, 250, 350], "pressures_Pa": {"precursor": 10}}, "surfaces": {"H-terminated SiGe": {"is": "Si₀.₅Ge₀.₅(100)-(2×1), with one H on each dimer atom", "note": "The alloy is one random arrangement, with each layer half Ge and every dimer Si–Ge, whereas Ge gathers at a real face.", "slab's_band_edges_from_the_vacuum_eV": {"r²SCAN+rVV10": {"highest_filled": -5.06, "lowest_empty": -3.38}, "HSE06-D3(BJ)": {"highest_filled": -5.27, "lowest_empty": -3.2}}}, "SiO₂": {"is": "amorphous SiO₂ with 4.1 OH per nm²", "note": "This is one patch of 1.5 nm² of one glass, whose sites differ from each other and from other patches'. It has strained small rings, and hollows about 5 Å deep.", "slab's_band_edges_from_the_vacuum_eV": {"r²SCAN+rVV10": {"highest_filled": -8.15, "lowest_empty": -1.93}, "HSE06-D3(BJ)": {"highest_filled": -9.09, "lowest_empty": -1.75}}}}, "precursor_on_the_clean_surfaces": {"H-terminated SiGe": {"cell": "1.22 nm², 80 atoms before the gas, 2×2 k-points and 540 eV", "doubts": ["Some of these results are doubtful; see the notes after them."], "whole_molecule": {"held_by": "no bond or hydrogen bond, going by distances", "shortest_distances_Å": {"its O to the face's Ge": 2.96}, "binding_energy_eV": {"r²SCAN+rVV10": -0.54, "rev-vdW-DF2": -0.51, "optB88-vdW": -0.64, "HSE06-D3(BJ)": -0.55, "spread": "0.13 eV (24%)"}, "vibrations": "calculated", "desorption": {"log10_prefactor_per_second_at_250_C": 15.0, "log10_rate_constant_per_second": {"r²SCAN+rVV10": [9.7, 10.8, 11.4], "rev-vdW-DF2": [10.1, 11.1, 11.7], "optB88-vdW": [8.6, 9.8, 10.6], "HSE06-D3(BJ)": [9.6, 10.6, 11.3], "spread": [1.5, 1.3, 1.1]}}}, "fastest_reaction_by_r²SCAN+rVV10_at_250_C": {"equation": "Si–H* + RuO₄ → Si–(RuO₄·H)*", "sort": "addition of the face's Si–H to its oxo ligand", "lengths_at_its_top_Å": {"Si–H, parting": 1.5, "H–O, forming": 2.21, "O–Si, forming": 2.21}, "barrier_eV": {"r²SCAN+rVV10": 0.2, "rev-vdW-DF2": 0.13, "optB88-vdW": 0.17, "HSE06-D3(BJ)": 0.25, "spread": "0.12 eV (60%)"}, "top_eV": {"r²SCAN+rVV10": -0.34, "rev-vdW-DF2": -0.37, "optB88-vdW": -0.47, "HSE06-D3(BJ)": -0.31, "spread": "0.16 eV (47%)"}, "reaction_energy_eV": {"r²SCAN+rVV10": -2.94, "rev-vdW-DF2": -2.55, "optB88-vdW": -2.71, "HSE06-D3(BJ)": -3.63, "spread": "1.08 eV (37%)"}, "vibrations": "calculated", "log10_prefactor_per_second_at_250_C": 12.3}, "log10_rate_of_the_fastest_reaction_per_site_per_second": {"r²SCAN+rVV10": [4.1, 3.8, 3.5], "rev-vdW-DF2": [4.2, 3.9, 3.7], "optB88-vdW": [4.3, 4.2, 4.1], "HSE06-D3(BJ)": [4.2, 3.8, 3.5], "spread": [0.2, 0.4, 0.6]}, "other_reactions": [{"equation": "Ge–H* + RuO₄ → Ge–(RuO₄·H)*", "doubts": ["Some of these results are doubtful; see the notes after them."], "r²SCAN+rVV10": {"top_eV": -0.34, "reaction_energy_eV": -2.47}, "notes_on_the_results": {"doubts": ["Its reaction energy is that of a lower form of the product, to which no way was calculated."]}}], "notes_on_the_results": {"doubts": ["The search for poses also met a reacted state (RuO₄ → RuO₂* + O* + O*) at about -4.4 eV in r²SCAN+rVV10, below the bound molecule and every product on the surface that is given. No path to it is given, so the molecule may be held more firmly than these values and rates suggest."]}}, "SiO₂": {"cell": "1.45 nm², 101 atoms before the gas, 1×1 k-points and 540 eV", "whole_molecule": {"held_by": "no bond or hydrogen bond, going by distances", "shortest_distances_Å": {"its Ru to the face's O": 3.24}, "bader_charge_of_the_bound_molecule_e": -0.02, "binding_energy_eV": {"r²SCAN+rVV10": -0.64, "rev-vdW-DF2": -0.49, "optB88-vdW": -0.7, "HSE06-D3(BJ)": -0.7, "ωB97M-V": -0.62, "spread": "0.21 eV (33%)"}, "vibrations": "calculated", "desorption": {"log10_prefactor_per_second_at_250_C": 15.2, "log10_rate_constant_per_second": {"r²SCAN+rVV10": [8.9, 10.1, 10.9], "rev-vdW-DF2": [10.6, 11.5, 12.1], "optB88-vdW": [8.2, 9.5, 10.4], "HSE06-D3(BJ)": [8.2, 9.6, 10.5], "ωB97M-V": [9.1, 10.3, 11.1], "spread": [2.4, 2.0, 1.7]}}}, "fastest_reaction_by_r²SCAN+rVV10_at_250_C": {"equation": "O–H* + RuO₄ → O–RuO₃(OH)*", "doubts": ["Some of these results are doubtful; see the notes after them."], "sort": "addition of the face's O–H to its oxo ligand", "lengths_at_its_top_Å": {"O–H, parting": 1.39, "H–O, forming": 1.07, "Ru–O, forming": 2.22}, "bader_charge_of_the_gas's_atoms_at_its_end_e": -0.1, "barrier_eV": {"r²SCAN+rVV10": 1.28, "rev-vdW-DF2": 1.2, "optB88-vdW": 1.24, "HSE06-D3(BJ)": 1.5, "ωB97M-V": 1.59, "spread": "0.39 eV (30%)"}, "top_eV": {"r²SCAN+rVV10": 0.64, "rev-vdW-DF2": 0.71, "optB88-vdW": 0.53, "HSE06-D3(BJ)": 0.81, "ωB97M-V": 0.97, "spread": "0.44 eV (69%)"}, "reaction_energy_eV": {"r²SCAN+rVV10": 0.51, "rev-vdW-DF2": 0.62, "optB88-vdW": 0.41, "HSE06-D3(BJ)": 0.64, "ωB97M-V": 0.67, "spread": "0.26 eV (51%)"}, "vibrations": "calculated", "log10_prefactor_per_second_at_250_C": 11.0, "notes_on_the_results": {"doubts": ["By r²SCAN+rVV10 at 250 °C its product mostly falls back, so its rate rests on the assumed further step, and would be higher if that is quicker."]}}, "log10_rate_of_the_fastest_reaction_per_site_per_second": {"r²SCAN+rVV10": [-19.1, -17.8, -16.9], "rev-vdW-DF2": [-20.4, -18.8, -17.7], "optB88-vdW": [-17.9, -16.8, -16.0], "HSE06-D3(BJ)": [-20.7, -19.1, -17.9], "ωB97M-V": [-21.1, -19.4, -18.2], "spread": [3.2, 2.6, 2.2]}}}, "comparison": {"about": "These are calculated steps on ideal slabs, and no forecast of whether or where a film grows, even where the methods agree. A rule that we built on such steps called 22 of 50 published cases of selective deposition rightly (44%), where always saying “no selectivity” gets 25. What follows comes from the same states as the rates above. The precursor's uptake is how often an empty site gains it for at least a second. Where the bound molecule stays that long, every collision is assumed to count, less any that a calculated saddle before that state turns back. Otherwise it's the collisions times the chance of its likeliest reaction that leaves its central atom there. It has a range where a product can fall back or carry that atom off, or where the whole molecule, if it ignored its neighbours, would fill most sites but leaves within a second, as the further step that uses that state up takes a second or no time. Where r²SCAN+rVV10 has a by-product leave within that second, its calculated exit is the further step, and gives no range.", "log10_of_the_precursor's_uptake_on_H-terminated SiGe_over_that_on_SiO₂": {"r²SCAN+rVV10": ["11.2 to 23.2", "9.5 to 21.6", "8.3 to 20.3"], "rev-vdW-DF2": ["12.1 to 24.6", "10.4 to 22.8", "9.1 to 21.4"], "optB88-vdW": ["10.1 to 22.2", "9.0 to 21.0", "8.1 to 20.1"], "HSE06-D3(BJ)": ["13.2 to 24.9", "11.2 to 22.9", "9.7 to 21.4"], "spread": [3.1, 2.2, 1.6]}, "at_250_C": "By r²SCAN+rVV10, on H-terminated SiGe the precursor is taken up by reacting (Si–H* + RuO₄ → Si–(RuO₄·H)*), at about 10^4 s⁻¹. On SiO₂ the precursor is taken up by reacting (O–H* + RuO₄ → O–RuO₃(OH)*), at under 10^-10 s⁻¹, or at about 10^-6 s⁻¹ if that product, which can fall back, is used up at once. Its calculated uptake is at least tenfold faster on H-terminated SiGe by all 4 methods."}, "run_times": {"about": "Measured hours of all the calculations that this pair draws on, most of which other records share. A card is a GPU.", "programs": ["dft", "dft", "PET-MAD-S 1.6.0", "dft-python", "simple-dftd3 1.7"], "r²SCAN+rVV10": {"core_hours": 499.96}, "rev-vdW-DF2": {"core_hours": 18.3}, "optB88-vdW": {"core_hours": 17.61}, "HSE06-D3(BJ)": {"core_hours": 163.02, "card_hours": 0.03}, "ωB97M-V": {"core_hours": 0.08, "card_hours": 0.05}, "searches, and other runs": {"core_hours": 107.45, "card_hours": 0.1}}}